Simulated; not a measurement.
{"title": "Selective deposition: the packing of a layer of BuNH₂ [butylamine] on amorphous Si₃N₄ with 4.3 NH₂ and 4.3 NH per nm²", "series": [{"series": "Selective deposition: a layer of BuNH₂ [butylamine] on each surface", "what_changes": "the surface"}, {"series": "Selective deposition: a layer of each inhibitor on amorphous Si₃N₄ with 4.3 NH₂ and 4.3 NH per nm²", "what_changes": "the inhibitor"}], "layer": "a layer of C₄H₁₁N from BuNH₂, held by N–Si bonds", "equation": "BuNH₂ → C₄H₁₁N*", "notation": "A star marks what is bound to the surface.", "method": {"slab": "The slab was cut from a glass that learned NEP potentials quenched from the melt, and that r²SCAN+rVV10 relaxed to zero stress. Its lower part is held, and the cut bonds there are capped with H. The learned PET-MAD-S 1.6 annealed both the glass and the slab's top, and r²SCAN+rVV10 then chose among several forms. For this record DFT relaxed all but the 39 held atoms of the slab's 105 (Si₃₁N₄₆H₂₈), in a periodic cell of 10.73 by 10.87 Å at 87° (1.16 nm²) that is 30 Å high.", "dft": "Plane-wave PAW DFT, with a cutoff of 510 eV (around which the plane waves fade out), the Γ point alone, Gaussian smearing of 0.01 eV and a dipole correction. Each gas is one molecule in a box, at the same cutoff. Structures were converged on r²SCAN+rVV10's own forces, nearly always to 0.04 eV/Å, and to 0.1 unless a doubt says otherwise, by our optimiser, in which a learned potential only chooses the next point. Each energy is then a single point with a search for lower electronic states, magnetic ones included. The values in HSE06-D3(BJ), optB88-vdW, rev-vdW-DF2 and ωB97M-V are such single points on r²SCAN+rVV10's structures, and not those methods' own minima or saddles.", "form": "Its form is the product of a first reaction on the clean face: a reaction in which the face's N–Si bond parts.", "search": "Molecules were added one at a time, from 253 starts in all, which the potential PET-MAD (PET-MAD-S 1.6, learned from r²SCAN without spin), with D3(BJ) added, relaxed and ranked. In that search each took the lowest site that was left, and the earlier ones kept theirs, though DFT may have preferred other sites at each coverage. The best were also annealed from 450 K with a second learned potential. At each listed coverage DFT took a few steps from the best few of each search, and relaxed the lowest. A lower packing may exist.", "lower_forms": "In r²SCAN+rVV10, the search for a precursor's reactions on this layer found the cell with 1 molecule 0.46 eV lower, the cell with 2 molecules 0.45 eV lower and the layer with a hole 0.46 eV lower. DFT relaxed each such form, in which molecules or protons have moved. The energies below are the lowest forms', but the structures, their other properties and the run times are the first search's."}, "known_errors": ["This method's transition states missed our check against measurements: r²SCAN+rVV10 put 18 of 19, mostly of small molecules on silicon and metals, lower against the gas than experiments do, and was off by 0.38 eV on average (76% of their mean size, or 3.7 decades in a rate at 250 °C), and rev-vdW-DF2 by 0.30 eV (59%). A second check judged r²SCAN+rVV10's mean errors by pass marks that we fixed beforehand. Its measurements are mostly of small molecules, and its desorptions mostly of weakly bound ones, near 200 K. The 55 free-energy barriers to desorption from metals were 22% off, mostly too high, which passes, but is no better than guessing one value for all (rev-vdW-DF2 was 30% off, mostly too low, and misses). Without Au and Ag r²SCAN+rVV10's error is 32%, which would miss. The 31 on bare oxides and graphite were 18% off, which passes (rev-vdW-DF2 was 29% off, and misses). The 20 prefactors of desorption were 1.5 decades off, mostly too high, which only just passes, but is no better than guessing one value for all. The 16 free-energy barriers to a first reaction on metals were 26% off, mostly too low, which misses (rev-vdW-DF2 was 26% off, mostly too low, and misses). The 14 free-energy barriers to a layer's decomposition on metals were 51% off, mostly too high, which misses, and is no better than guessing one value for all (rev-vdW-DF2 was 50% off, and misses). The worst was four times too high, in a perfect layer that left its fragments no free site, and 3 more layers gave no value. The 10 chances that a precursor reacts at a collision were 4.2 decades off, too high in 8, which misses, and is no better than guessing one value for all (rev-vdW-DF2 was 4.0 decades off, too high in 8, and misses). About half of those references are our estimates from the dose that saturates a face, whereas the calculation is for its best site. The 12 chances that H₂ or CH₄ reacts at a collision with a metal were 1.6 decades off, too high in 12, which passes (rev-vdW-DF2 was 1.0 decades off, too high in 10, and passes). The 43 full layers' densities were 27% off, which misses. On metals the outcome was right for 42 of 43 molecules that react on heating, and 18 of 27 that leave whole, which misses. Another 5 of its slowest cases hadn't ended. No rate was checked for a precursor of Mo, Ru or Hf, on a native oxide, or for any precursor on a layer.", "Of 30 random early layers that were searched again, twice as hard and from another seed, 28 (nine on conductors) were compared in r²SCAN+rVV10, as the other two had since been given another form. The full layer's count changed in 10 (36%), by one molecule in seven and by two in three, so its density is rough. At the same coverage the mean energy of adding moved by 0.05 eV on average (4% of its mean size), either way. The first molecule's moved by over 0.1 eV in five, and by 0.69 eV (32%) at most.", "This is one patch of 1.2 nm² of one glass, whose sites differ from each other and from other patches'. Its top has tetrahedra that share an edge, which may be unusually reactive.", "Every molecule takes one form, that of the first on the clean face, and counts only if it lies about as close to the face as that. Later reactions, such as further bonds to the face or cross-links, are left out, as are the barriers to adding each molecule. The cell holds a whole number of molecules, so the density comes in steps of 0.86 per nm². A real layer has disorder and gaps that so small a cell can't show.", "Energies are electronic ones, extrapolated to no smearing, with no zero-point, thermal or entropy terms and no spin–orbit coupling. They hold for this slab and coverage, and the slab's size wasn't varied for this case.", "These are calculated steps on ideal slabs, and no forecast of whether or where a film grows, even where the methods agree. A rule that we built on such steps called 22 of 50 published cases of selective deposition rightly (44%), where always saying “no selectivity” gets 25.", "The Si₃N₄ slab isn't in its lowest form. The values here count from the slab as it was prepared, unless they say otherwise."], "doubts": ["Some of these results are doubtful; see the notes after them."], "coverages": {"about": "An energy of adding is the equation's, for each molecule that was added since the row before, and is negative where that is favourable. Heights are those of each molecule's top atom above the clean face's four highest heavy atoms. The hidden share and the widest opening (a circle's diameter) are of the molecules' van der Waals spheres, seen from straight above. The spacing is the mean distance to the nearest molecule's foot. Charges are Bader's, for each molecule's largest fragment. All but the energies are r²SCAN+rVV10's.", "in_order": [{"molecules": 0, "per_nm2": 0.0, "protons_on_the_face": {"N–H": 15}, "dipole_e_Å": 0.48, "levels_from_the_vacuum_eV": {"highest_filled": -4.53, "lowest_empty": -0.76}}, {"molecules": 1, "per_nm2": 0.9, "energy_of_adding_eV": {"r²SCAN+rVV10": -1.47, "rev-vdW-DF2": -1.35, "optB88-vdW": -1.51, "HSE06-D3(BJ)": -1.39, "ωB97M-V": -1.4}, "bonds_to_the_face": {"N–Si": {"for_each_molecule": 1.0, "mean_Å": 1.91}}, "hydrogen_bonds": {"its N–H to the face's N": {"for_each_molecule": 1.0, "mean_Å": 2.08}}, "heights_Å": [4.2], "spacing_Å": 10.7, "hidden_share": 0.25, "widest_opening_Å": 8.0, "charge_e": 0.02, "protons_on_the_face": {"N–H": 15}, "dipole_e_Å": 0.68, "levels_from_the_vacuum_eV": {"highest_filled": -4.22, "lowest_empty": -0.51}}, {"molecules": 2, "is": "the full layer", "bonds_to_the_face": {"N–Si": {"for_each_molecule": 1.0, "mean_Å": 2.02}}, "hydrogen_bonds": {"its N–H to the face's N": {"for_each_molecule": 1.0, "mean_Å": 2.07}}, "heights_Å": [4.3, 4.7], "spacing_Å": 3.4, "hidden_share": 0.51, "widest_opening_Å": 5.2, "charge_e": 0.0, "protons_on_the_face": {"N–H": 15}, "dipole_e_Å": 0.89, "levels_from_the_vacuum_eV": {"highest_filled": -3.78, "lowest_empty": -0.53}}, {"molecules": 3, "per_nm2": 2.6, "is": "one more than the full layer", "energy_of_adding": "In r²SCAN+rVV10 it's +0.39 eV between the first search's packings, and +0.84 between the lowest forms found. What lowered one of the two cells may lower the other too, so it probably lies between those.", "bonds_to_the_face": {"N–Si": {"for_each_molecule": 1.0, "mean_Å": 2.05}}, "hydrogen_bonds": {"its N–H to the face's N": {"for_each_molecule": 1.3, "mean_Å": 2.02}}, "heights_Å": [4.6, 4.7, 5.9], "spacing_Å": 3.8, "hidden_share": 0.69, "widest_opening_Å": 4.0, "charge_e": -0.01, "protons_on_the_face": {"N–H": 15}, "dipole_e_Å": 1.03, "levels_from_the_vacuum_eV": {"highest_filled": -3.54, "lowest_empty": -0.48}}]}, "full_layer": {"criterion": "By our own criterion the layer is full once further molecules would each gain over 0.5 eV less than the first, on average. That is the least limit that we use.", "count_by_each_method_among_the_listed_coverages": {"r²SCAN+rVV10": 1, "rev-vdW-DF2": 1, "optB88-vdW": 1, "HSE06-D3(BJ)": 1, "ωB97M-V": 1}}, "values": [{"quantity": "the energy of adding the first molecule", "eV": {"r²SCAN+rVV10": -1.47, "rev-vdW-DF2": -1.35, "optB88-vdW": -1.51, "HSE06-D3(BJ)": -1.39, "ωB97M-V": -1.4}, "agreement": "The slab's 5 methods with dispersion agree on the sign, and span 0.16 eV, or 11% of r²SCAN+rVV10's value."}, {"quantity": "the mean energy of adding a molecule, up to the full layer", "eV": {"r²SCAN+rVV10": -1.06, "rev-vdW-DF2": -0.99, "optB88-vdW": -1.15, "HSE06-D3(BJ)": -1.04, "ωB97M-V": -1.04}, "agreement": "The slab's 5 methods with dispersion agree on the sign, and span 0.16 eV, or 15% of r²SCAN+rVV10's value."}], "structure": {"about": "The full layer as r²SCAN+rVV10 relaxed it, in Å, without the hydrogens on carbon. The vacuum lies along +z.", "cell_in_the_plane": [[10.73, 0.0], [0.59, 10.85]], "molecules": ["C 5.52 5.18 17.92; C 4.50 5.44 16.82; C 4.40 6.92 16.46; C 3.39 7.16 15.34; N 3.42 8.53 14.81; H 3.25 9.21 15.55; H 4.34 8.70 14.39", "C 9.54 -0.50 17.50; C 8.03 -0.32 17.53; C 7.44 -0.16 16.13; C 5.97 0.20 16.18; N 5.31 0.03 14.85; H 5.40 -0.95 14.55; H 4.30 0.18 14.93"], "atoms_of_the_face_that_they_are_bonded_to": "Si 5.89 1.12 13.39; Si 2.14 9.12 13.20"}, "notes_on_the_results": {"doubts": ["The layer that we call full hides 51% of the face, not counting the face's own groups, and has an opening 5.2 Å wide. Molecules in another form might fill that."]}, "run_times": ["search for a layer's packing with the learned potential PET-MAD and D3(BJ), 4 runs (121 to 169 atoms): 366 to 674 s each on 32 vCPUs (AMD EPYC).", "r²SCAN+rVV10 relaxation, with the learned potential PET-MAD choosing the steps, 3 runs (105 to 121 atoms): 20 to 69 s each on 16 vCPUs (AMD EPYC).", "r²SCAN+rVV10 single point, with a search for lower electronic states, 6 runs (105 to 153 atoms): 48 to 61 s each on 16 vCPUs (AMD EPYC, Intel Xeon).", "anneals by molecular dynamics, and relaxations with a learned potential, and not DFT, 3 runs (121 to 153 atoms): 59 to 140 s each on one shared H100.", "r²SCAN+rVV10 start of a relaxation, with the learned potential PET-MAD choosing the steps, 15 runs (121 to 153 atoms): 28 to 159 s each on 16 vCPUs (AMD EPYC, Intel Xeon).", "r²SCAN+rVV10 relaxation of a molecule in the DFT code, with the learned potential PET-MAD choosing the steps (16 atoms): 57 s on 8 vCPUs (Intel Xeon).", "r²SCAN+rVV10 single point of a molecule in the DFT code, with a search for lower electronic states (16 atoms): 154 s on 8 vCPUs (Intel Xeon).", "search for a layer's weakest molecule with the learned potential PET-MAD and D3(BJ) (137 atoms): 53 s on 16 vCPUs (AMD EPYC).", "rev-vdW-DF2 single point, with a search for lower electronic states, 4 runs (105 to 153 atoms): 34 to 48 s each on 16 vCPUs (AMD EPYC).", "optB88-vdW single point, with a search for lower electronic states, 4 runs (105 to 153 atoms): 34 to 48 s each on 16 vCPUs (AMD EPYC, Intel Xeon).", "HSE06-D3(BJ) single point, with a search for lower electronic states, 4 runs (105 to 153 atoms): 11 to 13 s each on one H200.", "ωB97M-V single point, with a search for lower electronic states, 4 runs (105 to 153 atoms): 19 to 22 s each on one H200.", "rev-vdW-DF2 single point of a molecule in the DFT code, with a search for lower electronic states (16 atoms): 28 s on 8 vCPUs (AMD EPYC).", "optB88-vdW single point of a molecule in the DFT code, with a search for lower electronic states (16 atoms): 31 s on 8 vCPUs (AMD EPYC).", "HSE06-D3(BJ) single point of a molecule in the DFT code, with a search for lower electronic states (16 atoms): 81 s on 8 vCPUs (Intel Xeon).", "ωB97M-V single point of a molecule in the DFT code, with a search for lower electronic states (16 atoms): 171 s on 8 vCPUs (Intel Xeon)."]}